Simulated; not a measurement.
{"subject": "Diffusion of S in place of Ni, with one Ni vacancy, along the coincidence interface of Pnma NiSi(010) with Ta-terminated WC-type TaN(0001)", "series": ["Vacancies, alone or with a guest, diffusing along the coincidence interface of Pnma NiSi(010) with Ta-terminated WC-type TaN(0001), in which the moving element changes", "Diffusion of S in place of Ni, with one Ni vacancy, along interfaces of NiSi (MnP type), in which the liner or cap changes"], "method": "Plane-wave PAW r²SCAN, at a cutoff of 510 eV, with no spin–orbit coupling, zero-point energy, tunnelling or entropy. The periodic cell has 277 sites and one defect, 7.6 Å from its images. Its size is fixed, as are the atoms at its second interface, 12.4 Å away through the NiSi and 10.9 Å on the other side. The perfect crystal's cell has 96 sites, and meshes that are about as dense. A learned potential proposed the defect's forms and the hops between them, some of several atoms at once, from 4.5 Å into the NiSi, where heights are negative, to 1.0 Å beyond the interface. The guest wasn't tried on the sites of the TaN or inside that, where it may lie lower. An optimiser of ours then relaxed on r²SCAN's forces the forms that might be lowest, and the forms and saddles of the lowest routes, aiming at 0.03 eV/Å, on 3 k-points and with a Gaussian smearing of 0.25 eV. Those runs had no spin. Hops in which atoms pass from site to site in a ring round the cell, or that take an antisite about half its width from the rest of the defect, were left out. Each relaxed hop was traced from end to end, in steps that move no atom by more than about 1 Å, so a short one may have no points but its ends and its top. No frequencies were calculated. Each energy is a single point on 19 k-points, with a search for lower electronic states, extrapolated from a smearing of 0.15 eV. There the program solves a few k-points and interpolates to the rest, and the search's trials take a coarser mesh. The other methods are such single points on r²SCAN's deciding structures, on 19 k-points, scaled to their own volume of NiSi: PBEsol (480 eV, lengths × 0.9978) and RPBE (480 eV, lengths × 1.0162). Lengths, charges and moments are r²SCAN's. A route is a chain of hops that carries S on without end, at least partly along the named direction, and its migration barrier is its highest point over that defect's lowest form. A guest and its vacancy or extra atom travel together, within about half the cell's width, so routes on which they part are left out. Of the host's atoms only Ni was sent from site to site, so forms and routes with antisites weren't sought, though any that turned up count. They could raise or lower the barrier. Each migration barrier counts from the lowest state in its own cell, so where the interface binds the mover it can have a higher one than the crystal and still carry more.", "known_errors": "In random cases without a gap, a second search, twice as hard and on another potential, changed the easiest direction's value by 0.03 eV on average (2% of the mean value), and by over 0.1 eV in 4 of 32, and the other direction's by 0.02 eV on average (1% of the mean value), and by over 0.1 eV in 3 of 32. In tests, mostly of metals' grain boundaries, a new search in a cell of about twice the area changed the easiest direction's value by 0.15 eV on average (8% of the mean value), and by over 0.1 eV in 7 of 12, and the other direction's by 0.13 eV on average (6% of the mean value), and by over 0.1 eV in 3 of 11. One ordered boundary or interface at 0 K isn't a real one, which is more disordered and has many routes. ", "lab_check": "This sort missed its lab check, of activation energies along wires' interfaces. Differences between liners or caps were off by 0.39 eV, or 128% of their measured size. Real liners and caps are often amorphous, and ours are crystals.", "clean_interface": {"method": "r²SCAN", "surface_cells_of_wire_and_partner": [5, 19], "angle_between_their_shortest_lattice_vectors_deg": 7.4, "wire_strain_percent": 0, "partner_principal_strains_percent": [3.5, -3.0], "wire_thickness_A": 12.4, "partner_thickness_A": 10.9, "wire_atoms_in_a_full_layer": 20, "wire_atoms_added_at_the_interface": 4, "wires_outer_layers": [{"atoms": 24, "spacing_from_the_partners_first_layer_A": 2.2}], "pairs_across_the_interface": {"Ni-N": {"shortest_A": 3.49}, "Ni-Ta": {"shortest_A": 2.49, "within_3.53_A": {"pairs_per_nm2": 27.4, "mean_A": 2.88}}, "Si-N": {"shortest_A": 3.63}, "Si-Ta": {"shortest_A": 2.53, "within_3.37_A": {"pairs_per_nm2": 25.3, "mean_A": 2.79}}}, "work_of_separation_J_m2": 4.55, "parted_face": "The faces keep the interface's own arrangement or number of atoms, so they aren't both perfect.", "work_of_adhesion_against_a_perfect_face_J_m2": 4.51, "work_of_parting_one_layer_within_the_wire_J_m2": 3.08, "found_by": "learned potentials' searches over translations and the number of the wire's formula units, with the lowest forms relaxed in r²SCAN. The orientation and termination were chosen, and the interface was kept sharp.", "antisites": "The clean interface already has Si near a site of the crystal's Ni (1.1 Å from the plane). Sites here are named by their atoms in the clean cell. So a guest or vacancy in such an atom's place is really on the other sublattice, and its binding includes that antisite's removal, while the other element in its place restores the crystal's order."}, "in_the_perfect_crystal": [{"defect": "S in place of Ni, with one Ni vacancy", "searched": {"PET-MAD": {"starts": 44, "forms": 37, "paths": 223}, "r²SCAN": {"forms": 5, "paths": 4, "further_tops_looked_at": 1}}, "forms": [{"form": "A", "S": {"neighbours_A": {"Si": [2.15, 2.15, 2.18]}, "next_atom_beyond_those_A": 2.84, "Voronoi_volume_A3": 15.7, "from_the_nearest_Ni_site_A": 1.06, "Bader_charge_e": -1.65}, "emptiest_Ni_site_before_it_was_emptied": {"neighbours_A": {"Si": [2.26, 2.31, 2.31, 2.36, 2.39, 2.39], "Ni": [2.64, 2.64, 2.69, 2.69]}, "next_atom_beyond_those_A": 3.34, "Voronoi_volume_A3": 11.5}, "nearest_atom_to_that_site_now_A": 1.59, "S_to_that_A": 1.59, "over_the_lowest_form_eV": {"r²SCAN": 0.0}}, {"form": "B", "S": {"neighbours_A": {"Si": [2.1, 2.18, 2.33], "Ni": [2.2]}, "next_atom_beyond_those_A": 2.75, "Voronoi_volume_A3": 14.4, "from_the_nearest_Ni_site_A": 1.49, "Bader_charge_e": -1.51}, "emptiest_Ni_site_before_it_was_emptied": {"neighbours_A": {"Si": [2.26, 2.31, 2.31, 2.36, 2.39, 2.39], "Ni": [2.64, 2.64, 2.69, 2.69]}, "next_atom_beyond_those_A": 3.34, "Voronoi_volume_A3": 11.5}, "nearest_atom_to_that_site_now_A": 1.55, "S_to_that_A": 1.55, "over_the_lowest_form_eV": {"r²SCAN": 0.5}}, {"form": "C", "S": {"neighbours_A": {"Si": [2.12, 2.13, 2.35], "Ni": [2.16]}, "next_atom_beyond_those_A": 2.88, "Voronoi_volume_A3": 14.1, "from_the_nearest_Ni_site_A": 1.26, "Bader_charge_e": -1.52}, "emptiest_Ni_site_before_it_was_emptied": {"neighbours_A": {"Si": [2.26, 2.31, 2.31, 2.36, 2.39, 2.39], "Ni": [2.64, 2.64, 2.69, 2.69]}, "next_atom_beyond_those_A": 3.34, "Voronoi_volume_A3": 11.5}, "nearest_atom_to_that_site_now_A": 2.0, "S_to_that_A": 2.12, "over_the_lowest_form_eV": {"r²SCAN": 0.91}}, {"form": "D", "S": {"neighbours_A": {"Si": [2.14, 2.18, 2.33, 2.57], "Ni": [2.22]}, "next_atom_beyond_those_A": 3.17, "Voronoi_volume_A3": 14.5, "from_the_nearest_Ni_site_A": 1.58, "Bader_charge_e": -1.5}, "emptiest_Ni_site_before_it_was_emptied": {"neighbours_A": {"Si": [2.26, 2.31, 2.31, 2.36, 2.39, 2.39], "Ni": [2.64, 2.64, 2.69, 2.69]}, "next_atom_beyond_those_A": 3.34, "Voronoi_volume_A3": 11.5}, "nearest_atom_to_that_site_now_A": 1.76, "S_to_that_A": 1.88, "host_atoms_well_off_their_sites": 1, "over_the_lowest_form_eV": {"r²SCAN": 1.78}}], "main_hops": [{"hop": 1, "between_forms": ["B", "B"], "atoms_that_move_A": [["S", 1.42]], "S_at_the_top": {"neighbours_A": {"Si": [2.17, 2.18]}, "next_atom_beyond_those_A": 2.51, "Voronoi_volume_A3": 14.4, "Bader_charge_e": -1.33}, "top_over_its_two_ends_eV": {"r²SCAN": [0.66, 0.66]}, "top_over_the_lowest_form_eV": {"r²SCAN": 1.15}}, {"hop": 2, "between_forms": ["C", "D"], "atoms_that_move_A": [["Ni", 2.02]], "Ni_at_the_top": {"neighbours_A": {"S": [2.12], "Si": [2.13, 2.25, 2.27, 2.62], "Ni": [2.42, 2.59]}, "next_atom_beyond_those_A": 3.07, "Voronoi_volume_A3": 12.5, "Bader_charge_e": -0.4}, "top_over_its_two_ends_eV": {"r²SCAN": [1.23, 0.37]}, "top_over_the_lowest_form_eV": {"r²SCAN": 2.14}}], "lowest_route_in_any_direction": {"hops_in_a_repeat": 12, "repeat_A": 3.34, "highest_hop": 2, "migration_barrier_eV": {"r²SCAN": 2.14, "PBEsol": 1.97, "RPBE": 1.83}}}], "at_the_interface": [{"defect": "S in place of Ni, with one Ni vacancy", "searched": {"PET-MAD": {"starts": 292, "forms": 439, "paths": 645}, "r²SCAN": {"forms": 44, "paths": 28, "further_tops_looked_at": 8}}, "forms": [{"form": "A", "S": {"height_A": -0.61, "neighbours_A": {"Ta": [2.37, 2.37, 2.52], "Si": [2.65, 2.84, 2.93, 2.96]}, "next_atom_beyond_those_A": 3.1, "Voronoi_volume_A3": 16.4, "from_the_nearest_Ni_site_A": 0.76, "Bader_charge_e": -1.07}, "emptiest_Ni_site_before_it_was_emptied": {"height_A": -1.06, "neighbours_A": {"Si": [2.28, 2.33, 2.33], "Ni": [2.42, 2.46, 2.68], "Ta": [2.56, 2.72]}, "next_atom_beyond_those_A": 2.99, "Voronoi_volume_A3": 12.6}, "nearest_atom_to_that_site_now_A": 1.8, "S_to_that_A": 2.18, "over_the_lowest_form_eV": {"r²SCAN": 0.0}}, {"form": "B", "S": {"height_A": -0.89, "neighbours_A": {"Ni": [2.24, 2.8], "Si": [2.34, 2.66, 2.72], "Ta": [2.46, 2.47]}, "next_atom_beyond_those_A": 3.18, "Voronoi_volume_A3": 14.7, "from_the_nearest_Ni_site_A": 0.32, "Bader_charge_e": -1.13}, "emptiest_Ni_site_before_it_was_emptied": {"height_A": -0.86, "neighbours_A": {"Si": [2.21, 2.21, 2.22], "Ni": [2.46, 2.52, 2.6, 2.64], "Ta": [2.49, 2.58]}, "next_atom_beyond_those_A": 3.14, "Voronoi_volume_A3": 11.6}, "nearest_atom_to_that_site_now_A": 1.97, "S_to_that_A": 2.52, "over_the_lowest_form_eV": {"r²SCAN": 0.03}}, {"form": "C", "S": {"height_A": -0.81, "neighbours_A": {"Si": [2.34, 2.36], "Ta": [2.46, 2.5, 2.6]}, "next_atom_beyond_those_A": 3.01, "Voronoi_volume_A3": 16.7, "from_the_nearest_Ni_site_A": 0.83, "Bader_charge_e": -1.4}, "emptiest_Ni_site_before_it_was_emptied": {"height_A": -1.23, "neighbours_A": {"Si": [2.26, 2.39, 2.44, 2.46], "Ni": [2.42, 2.66, 2.67], "Ta": [2.71, 2.86, 2.98]}, "next_atom_beyond_those_A": 3.35, "Voronoi_volume_A3": 13.2}, "nearest_atom_to_that_site_now_A": 1.82, "S_to_that_A": 1.82, "over_the_lowest_form_eV": {"r²SCAN": 0.03}}], "main_hops": [], "lowest_route_along_[100]": "None was finished.", "lowest_route_along_[00-1]": "None was finished."}], "no_result": "These searches give no migration barrier along the interface.", "run_times": ["search for forms and paths on the learned potential PET-MAD (276 atoms): 13,691 s on 16 vCPUs (Intel Xeon).", "r²SCAN relaxations of forms, paths and saddles in the DFT code, 25 runs (276 atoms): 41 to 467 s each on one H100.", "force constants on the learned potential PET-MAD, from which DFT's optimiser starts, 22 runs (276 atoms): 112 to 747 s each on 8 vCPUs (AMD EPYC, AMD EPYC 9755, Intel Xeon).", "search for forms and paths on the learned potential PET-MAD, 13 runs (95 to 276 atoms): 4 to 6,411 s each on 8 vCPUs (AMD EPYC, AMD EPYC 9755, Intel Xeon).", "r²SCAN single point, with a search for lower electronic states, in the DFT code, 3 runs (276 atoms): 93 to 110 s each on one H100.", "PBEsol stresses of the perfect crystal, for its lattice, in the DFT code (8 atoms): 54 s on 16 vCPUs (AMD EPYC).", "PBEsol single point, with a search for lower electronic states, in the DFT code, 2 runs (276 atoms): 45 to 50 s each on one H100.", "RPBE stresses of the perfect crystal, for its lattice, in the DFT code (8 atoms): 49 s on 16 vCPUs (AMD EPYC).", "RPBE single point, with a search for lower electronic states, in the DFT code, 2 runs (276 atoms): 49 to 51 s each on one H100.", "r²SCAN single point, with a search for lower electronic states, in the DFT code (277 atoms): 94 s on one H200.", "PBEsol single point, with a search for lower electronic states, in the DFT code (277 atoms): 47 s on one H200.", "RPBE single point, with a search for lower electronic states, in the DFT code (277 atoms): 54 s on one H200.", "r²SCAN relaxations of forms, paths and saddles in the DFT code, 10 runs (95 atoms): 155 to 670 s each on 8 vCPUs (AMD EPYC 9755).", "r²SCAN single point, with a search for lower electronic states, in the DFT code, 7 runs (95 to 96 atoms): 497 to 677 s each on 8 vCPUs (AMD EPYC, AMD EPYC 9755).", "PBEsol single point, with a search for lower electronic states, in the DFT code, 3 runs (95 to 96 atoms): 326 to 388 s each on 8 vCPUs (AMD EPYC, AMD EPYC 9755).", "RPBE single point, with a search for lower electronic states, in the DFT code, 3 runs (95 to 96 atoms): 287 to 335 s each on 8 vCPUs (AMD EPYC, AMD EPYC 9755)."]}